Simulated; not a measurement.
{"formula": "SrIn", "space_group": "Cmcm", "property": "optical response and colour of a metal", "method": {"name": "r²SCAN", "program": "dft", "known_error": "In our tests on 21 metals, its reflectance near 633 nm missed the measured one by 4 percentage points in the median, but by 19 to 28 in copper, TiN and AuAl₂, and in an earlier test by 38 in VN."}, "notes": ["The spectrum is that of independent particles, without local fields or spin–orbit coupling. The free electrons' damping isn't calculated, but taken as 0.1 eV. The transitions between bands are smeared by 0.1 eV, and their lifetimes, which would smooth peaks and dips, are left out.", "A reflectance is a flat surface's at normal incidence, and the colour is that of its mirror reflection in daylight. They and ε are means over polarisations. The film is free-standing and has that mean ε, and the sunlight is AM1.5G. The sphere is far smaller than the wavelength, and a value for a range is a mean over photon energy.", "The lowest plasmon is taken as the first energy at which ε₁ rises through zero with an ε₂ under 2, or under 5 if that zero is sharp. The strongest peak of energy loss can lie far higher. Over 8 eV ε₁ often grazes zero, so the plasmon can be many eV wide, and another zero could have counted. Its energy hasn't been tested against measurement."], "structure": {"cell": {"a": 4.458, "b": 12.791, "c": 4.969}, "sites": [["Sr", "4c", 0, 0.1456, 0.25], ["In", "4c", 0, 0.4289, 0.25]], "relaxed_in": "r²SCAN", "starting_structure": "a calculated one from the Alexandria database"}, "values": {"unscreened_plasma_energy_of_free_electrons_eV": 3.49, "least_unscreened_plasma_energy_over_polarisations_eV": 1.37, "polarisation_of_plasmon_and_onset": "along a", "lowest_plasmon_eV": 10.04, "interband_onset_eV": null, "reflectance_percent": {"450 nm": 55, "550 nm": 55, "633 nm": 58, "650 nm": 58}, "permittivity_at_633_nm": {"ε1": -5.2, "ε2": 16}, "interband_ε2": {"0.5 eV": 12, "0.75 eV": 14, "1 eV": 19, "1.25 eV": 20, "1.5 eV": 24, "2 eV": 15, "3 eV": 5.7, "5 eV": 4.6}, "plasmonic_quality_−ε1/ε2_at_633_nm": 0.32, "colour_CIELAB": {"L*": 79, "a*": 1, "b*": 1, "C*": 1}, "sunlight_absorbed_by_an_opaque_piece_percent": 42, "daylight_through_a_10_nm_film_percent": 32, "width_of_hyperbolic_range_eV": 0.94, "absorption_of_a_small_sphere_in_water_um2_per_um3": {"400 to 700 nm": 31, "700 to 1350 nm": 5.9}, "mean_interband_ε2_from_800_to_2500_nm": 18}, "ground_state": {"method": "r²SCAN", "program": "dft", "energy_above_hull_meV_per_atom": 0, "magnetic_order": "none"}, "notes_on_the_results": {"notes": ["The free electrons' plasma energy is 3.49 eV (5.5 along a, 1.4 along b and 2.1 along c). The plasmon is given for light polarised along a, where the crystal conducts best. That polarisation's ε₁ first rises through zero at 3.73 eV, but with an ε₂ of 3.1 that is too damped to count as a plasmon. With such a loss a zero counts only if its width is under a fifth of its energy, and this one's width is 2.26 eV. The lowest zero that is sharp, or has little loss, is the plasmon at 10.04 eV.", "Up to 8 eV, the mean ε₂ of the transitions between bands has a local peak of 24 at 1.6 eV. For light polarised along a, the ε₂ of the transitions between bands is already over 1 at 0.3 eV, the lowest energy that is looked at, so no onset is given. A clear window, in which it stays under 1 just above the plasmon, is looked for only where the plasmon lies under 5 eV.", "At 633 nm, depending on the polarisation, it reflects 55% along a, 61% along b and 57% along c, a contrast of 6 points.", "Between 0.5 and 5 eV, a small sphere of it in water absorbs with its most prominent peak at 3.12 eV, where its cross-section for each volume is 62 μm² per μm³ and ε is −2.1 + 3.3i for the polarisation that absorbs most. By 5 eV that cross-section has risen further, to 86. The sphere's plasmon needs ε₁ near −3.5 and a small ε₂.", "From 0.35 eV to 1.29 eV the crystal is hyperbolic: ε₁ is negative for one polarisation and positive for another, and in both larger in size than ε₂. The loss matters least at 0.76 eV, where ε is −49 + 21i along a, 21 + 14i along b and 37 + 15i along c. Its lower end is set by the positive ε₁, and just beyond it ε is 14 + 14i along b. Its upper end is set by the positive ε₁, and just beyond it ε is 22 + 23i along b."]}, "run_times": {"this_property": ["r²SCAN single point with independent-particle optics (4 atoms, 400 k-points, 100-point k-mesh for the optics, 73 bands, k·p interpolation between the k-points): 27 s on 4 vCPUs (AMD EPYC)."]}}